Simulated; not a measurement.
{"formula": "Ti3GeN2", "space_group": "P6_3/mmc", "property": "plasma frequency and Fermi velocity", "method": {"name": "r²SCAN", "program": "The DFT code and BoltzTraP2 26.3.1", "known_error": "In our tests on 28 metals, its plasma frequencies missed the measured ones by 13% in the median and were mostly too high, most of all in the magnets Fe and FeSn, at 1.7 and 2.6 times the measured."}, "notes": ["BoltzTraP2 interpolated the bands from 880 irreducible k-points. The sums over the Fermi surface are at 300 K, without spin–orbit coupling. The plasma frequency is Drude's, unscreened. All electrons are taken to have one mean free path λ, which isn't calculated. Correlations that make electrons heavier are left out."], "values": {"plasma_frequency_eV": 3.6, "rms_fermi_velocity_1e5_m_per_s": 3.68, "resistivity_times_mean_free_path_1e-16_ohm_m2": 14.9, "lowest_plasma_frequency_eV": 3.44, "highest_plasma_frequency_eV": 3.67, "resistivity_times_mean_free_path_along_best_axis_1e-16_ohm_m2": 13.9, "resistivity_times_mean_free_path_along_worst_axis_1e-16_ohm_m2": 17.3}, "structure": {"cell": {"a": 2.997, "c": 17.894}, "sites": [["Ti", "2a", 0, 0, 0], ["Ti", "4f", "1/3", "2/3", 0.1341], ["Ge", "2b", 0, 0, 0.25], ["N", "4f", "1/3", "2/3", 0.5685]], "relaxed_in": "r²SCAN", "starting_structure": "a calculated one from the Open Quantum Materials Database"}, "ground_state": {"method": "r²SCAN", "program": "dft", "energy_above_hull_meV_per_atom": 22, "magnetic_order": "none"}, "notes_on_the_results": {"notes": ["The plasma frequency is 3.67 eV in the ab plane and 3.44 along c, with a root mean square of 3.60.", "The resistivity times λ is 13.9 × 10⁻¹⁶ Ω m² in the ab plane and 17.3 along c, with a harmonic mean of 14.9."]}, "run_times": {"this_property": ["r²SCAN single point with band energies (12 atoms, 507 k-points, bands at 60 k-points): 12 s on 4 vCPUs (AMD EPYC).", "r²SCAN single point with band energies, 6 runs (12 atoms, 507 k-points): from 6 s (bands at 156 k-points) to 23 s (bands at 880 k-points) on 16 vCPUs (AMD EPYC), summing to 74 s.", "BoltzTraP2, band interpolation and Boltzmann transport, 4 runs (12 atoms): from 4 s (8 bands, 60 irreducible k-points) to 11 s (9 bands, 880 irreducible k-points) on 4 vCPUs (AMD EPYC), summing to 26 s.", "Together these used 22 vCPU-minutes."]}}